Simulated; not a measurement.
{"formula": "SrBiO3", "space_group": "P2_1/c", "property": "large polarons", "method": {"name": "r²SCAN, by Fröhlich's model and Feynman's solution of it, from the band masses, the Born charges and the vibrations at Γ", "program": "dft", "known_error": "In our tests on six simple semiconductors and halides, the electrons' coupling lay within 20% of the value that follows from measurements in five (listed by Devreese, arXiv:cond-mat/0004497) and was half of it in CuCl (whose measured phonon we took from memory), and holes, edges of d or f bands and compounds of Pb, Bi or Po weren't tested."}, "notes": ["Spin–orbit coupling is left out. Where the edge is made of the p, d or f levels of Bi, it can change a mass severalfold, and the other values change with the mass.", "Masses are in electron masses, at the polar phonons' energy from each band edge, and α is the Fröhlich coupling. The model leaves out short-range forces, which can trap a carrier whatever its α.", "Here k is in the reciprocal vectors of the cell that is given.", "The remaining notes are on the crystal's structure and ground state.", "With spin–orbit coupling a gap in r²SCAN is usually too narrow, so it needn't be nearer the real one than the gap without."], "caution": "Some of these results are doubtful; see the notes after them.", "structure": {"cell": {"a": 5.948, "b": 6.128, "c": 10.362, "beta": 124.94}, "sites": [["Sr", "4e", 0.2365, 0.0502, 0.7507], ["Bi", "2a", 0, 0, 0], ["Bi", "2d", 0.5, 0, 0.5], ["O", "4e", 0.1298, 0.2154, 0.4413], ["O", "4e", 0.2344, 0.6932, 0.4476], ["O", "4e", 0.3419, 0.0417, 0.2376]], "relaxed_in": "r²SCAN", "starting_structure": "a measured one from the Crystallography Open Database"}, "values": {"electron_frohlich_coupling": 1.21, "electron_polaron_binding_meV": 59, "electron_polaron_mass_m_e": 0.48, "hole_frohlich_coupling": null, "hole_polaron_binding_meV": null, "hole_polaron_mass_m_e": null, "mean_longitudinal_polar_phonon_meV": 48}, "ground_state": {"method": "r²SCAN", "program": "dft", "energy_above_hull_meV_per_atom": 0, "magnetic_order": "none"}, "notes_on_the_results": {"notes": ["ε∞ is 7.00 and ε₀ is 30.5, and 1/ε∞ − 1/ε₀, as a mean over directions, is 0.110. The longitudinal polar modes that screen most lie between 21 and 67 meV. One mean stands for them only roughly.", "Electrons, at the zone-boundary point k = (0.5, 0, 0): the conductivity mass is 0.37, and α uses ⟨√m⟩² = 0.40. Summed over the polar modes, α is 1.21, and with a mean phonon of 48 meV the length √(ħ/2mω) is 14.1 Å. The polaron is bound by 58.8 meV, and its mass is 0.48. By direction and band, the masses run from about 0.22 to 0.70 or more, so one mass stands for them only roughly.", "Holes, at the zone-boundary point k = (0.5, 0.5, 0): the conductivity mass is 0.94, and α uses ⟨√m⟩² = 1.4, over 2 bands. Summed over the polar modes, α is 2.31, and with a mean phonon of 47 meV the length √(ħ/2mω) is 7.6 Å. The polaron is bound by 113 meV, and its mass is 1.9. With the band's anisotropy, the coupling is taken to add to the polaron's mass as α = 3.22 would in a round band. The bands' mixing, which is left out, would make the polaron heavier. By direction and band, the masses run from about 0.54 to 24 or more, so one mass stands for them only roughly. None of these numbers for the holes counts as a value, since in r²SCAN another valley, or a flat stretch of the band, lies within 0.05 eV of their edge, and the model leaves that out.", "With so narrow a calculated gap, ε∞ and a light band's mass can be far off, and the polarons' values with them.", "The remaining notes are on the crystal's structure and ground state.", "Learned potentials relaxed some other structures of this formula and put them higher, and DFT didn't calculate them, so one may still be lower.", "At its size, the gap in r²SCAN is typically 20 to 40% too narrow, by our tests, and can be under half the real one."]}, "run_times": {"this_property": ["r²SCAN DFPT Γ-point phonons, permittivity and Born charges with their ground state (20 atoms, 72 k-points, 800-point k-mesh for the field's response in a reduced basis): 35 min on 16 vCPUs (AMD EPYC).", "r²SCAN single point with band energies, 5 runs (20 atoms, 72 k-points): from 5 s (bands at 9 k-points) to 13 s (bands at 105 k-points) on 16 vCPUs, summing to 46 s.", "Together these used 9.5 vCPU-hours."]}}